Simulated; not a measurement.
{"formula": "NaTlHfCl6", "space_group": "P-31c", "property": "relaxed structure and formation energy", "method": {"name": "r²SCAN+rVV10", "program": "our DFT code"}, "notes": ["A learned potential took the relaxation's first steps, and DFT finished it. No distortion of lower symmetry was looked for, except any that an order of spins or orbitals brings, so the crystal may be unstable against one.", "The values with spin–orbit coupling rest on a further run, with no atom moved. All the others leave it out. In our tests on six compounds, our DFT code and VASP differed by 0.01 eV per atom on average in the coupling's effect on the formation energy.", "The hull is built from a list of measured and predicted phases of these elements, in the same method. Most of those were relaxed by a learned potential and then loosely by DFT, which in a few left the potential's cell as it was.", "In our tests the cohesive energies of 22 transition metals missed by 0.4 eV per atom on average, and a compound carries its elements' errors in proportion.", "Without spin–orbit coupling, which lowers free atoms of Tl, Pb, Bi and Po, the cohesive energy is too high.", "The formation energy is relative to bcc Na, hcp Tl, hcp Hf and Cl₂ molecules.", "Our list of phases has no other structure of this formula, so none was compared.", "The gap of a halide in r²SCAN+rVV10 is typically 25 to 35% too narrow, by our tests.", "With spin–orbit coupling a gap in r²SCAN+rVV10 is usually too narrow, so it needn't be nearer the real one than the gap without."], "structure": {"cell": {"a": 6.914, "c": 12.813}, "sites": [["Na", "2c", "1/3", "2/3", 0.25], ["Tl", "2b", 0, 0, 0], ["Hf", "2d", "2/3", "1/3", 0.25], ["Cl", "12i", 0.0329, 0.3908, 0.6383]], "relaxed_in": "r²SCAN+rVV10", "before_relaxation": {"source": "a calculated one from the Alexandria database", "space_group": "P-31c", "cell": {"a": 7.044, "c": 13.479}, "sites": [["Na", "2c", "1/3", "2/3", 0.25], ["Tl", "2b", 0, 0, 0], ["Hf", "2d", "2/3", "1/3", 0.25], ["Cl", "12i", 0.0391, 0.3903, 0.644]]}}, "values": {"formation_energy_eV_per_atom": -1.979, "energy_above_hull_meV_per_atom": 38, "cohesive_energy_eV_per_atom": 3.98, "band_gap_eV": 3.58, "gap_is_direct": false, "least_direct_gap_eV": 3.81, "density_g_per_cm3": 3.87, "volume_Å3_per_atom": 29.47, "magnetic_order": "none", "formation_energy_with_spin_orbit_eV_per_atom": -1.956, "band_gap_with_spin_orbit_eV": 3.47, "least_direct_gap_with_spin_orbit_eV": 3.68, "dimensions_of_bonding": 3, "is_polar": false, "nearest_neighbours_Å": {"Hf–Cl": 2.46, "Na–Cl": 2.76, "Tl–Cl": 3.14}, "neighbours": {"Na": "6 Cl at 2.76 Å [NaCl₆ octahedron, angles 75 to 96°]", "Tl": "6 Cl at 3.14 Å [TlCl₆ octahedron]", "Hf": "6 Cl at 2.46 Å [HfCl₆ octahedron, angles 86 to 96°]", "Cl": "1 Hf at 2.46 Å, 1 Na at 2.76 Å and 1 Tl at 3.14 Å"}, "shortest_distances_of_other_pairs_Å": {"Na–Hf": 3.99}, "lowest_mixture_of_other_formulas": [{"formula": "Na2HfCl6", "space_group": "P2_1/c", "share_of_atoms": 0.5, "formation_energy_eV_per_atom": -2.196, "structure_is_from": "OQMD"}, {"formula": "Tl2HfCl6", "space_group": "P2_1/c", "share_of_atoms": 0.5, "formation_energy_eV_per_atom": -1.836, "structure_is_from": "Alexandria"}], "energy_above_that_mixture_meV_per_atom": 38}, "notes_on_the_results": {"notes": ["Through its 6 Cl, Na shares edges with 3 Hf, and corners with 6 Tl. Through its 6 Cl, Tl shares corners with 6 Na and 6 Hf. Through its 6 Cl, Hf shares edges with 3 Na, and corners with 6 Tl.", "No moments survive from a start with parallel spins.", "The band gap is indirect, from Γ to M. The least direct gap lies at Γ."], "on_the_method": {"known_error": "On compounds with a large volume per atom in our tests, it missed measured formation enthalpies by 0.06 eV per atom and volumes by 1.7% on average. Its competing phases and elements may have used any of our builds. Put on one zero, their energies agreed within 0.13 meV per atom in nine of ten, but about one magnetic run in fifty ended in another state."}}, "run_times": {"relaxation_and_ground_state": ["The learned potential PET-MAD, first guess at the structure, which DFT may not use (18 atoms): 14 s on 4 vCPUs (AMD EPYC).", "Our DFT code, r²SCAN+rVV10 single point, 2 runs (18 atoms): 25 s (18 k-points) and 29 s (32 k-points, spin-polarised) on 4 vCPUs (Intel Xeon).", "Our DFT code, r²SCAN+rVV10 relaxation, 3 runs (18 atoms): from 7 s (75 k-points, 2 steps) to 25 s (32 k-points, 7 steps) on 16 vCPUs, summing to 45 s.", "Our DFT code, r²SCAN+rVV10 single point with band energies (18 atoms, 32 k-points, bands at 25 k-points): 12 s on 16 vCPUs (Intel Xeon).", "Our DFT code, r²SCAN+rVV10 single point with band energies (18 atoms, 32 k-points, bands at 9 k-points): 52 s on 4 vCPUs (Intel Xeon).", "Our DFT code, r²SCAN+rVV10+SOC single point with band energies, 2 runs (18 atoms, 18 k-points): 14 s (with a search for the band edges over many further k-points) and 30 s (bands at 9 k-points) on 16 vCPUs (Intel Xeon).", "Together these used 35 vCPU-minutes."]}}